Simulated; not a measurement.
{"formula": "BaMgIn", "space_group": "Imm2", "property": "relaxed structure and formation energy", "method": {"name": "r²SCAN", "program": "dft", "known_error": "On alloys and other crystals with few anions or none in our tests, it missed measured formation enthalpies by 0.05 eV per atom and volumes by 1.5% on average. Its competing phases and elements may have used any of our builds. Put on one zero, their energies agreed within 0.13 meV per atom in nine of ten, but about one magnetic run in fifty ended in another state."}, "notes": ["A learned potential took the relaxation's first steps, and DFT finished it. No distortion of lower symmetry was looked for, except any that an order of spins or orbitals brings, so the crystal may be unstable against one.", "The hull is built from a list of measured and predicted phases of these elements, in the same method. Most of those were relaxed by a learned potential and then loosely by DFT, which in a few left the potential's cell as it was.", "The states at the Fermi level are averaged over about 0.1 eV.", "A label such as Ba1 counts that element's sites, in the structure's order.", "The formation energy is relative to bcc Ba, hcp Mg and tetragonal In."], "caution": "Some of these results are doubtful; see the notes after them.", "values": {"formation_energy_eV_per_atom": -0.406, "energy_above_hull_meV_per_atom": 33, "cohesive_energy_eV_per_atom": 2.45, "band_gap_eV": 0.0, "states_at_fermi_level_per_eV_per_atom": 0.54, "unenhanced_sommerfeld_coefficient_mJ_per_K2_per_mol_of_atoms": 1.27, "density_g_per_cm3": 4.52, "volume_Å3_per_atom": 33.82, "magnetic_order": "ferromagnetic", "kind_of_order_is_decided_in_this_method": false, "net_moment_μB_per_formula_unit": 0.2, "dimensions_of_bonding": 3, "is_polar": true, "nearest_neighbours_Å": {"Mg–In": 3.05, "Ba–In": 3.62, "Ba–Mg": 3.64}, "neighbours": {"Ba1": "6 In (4 at 3.62 and 2 at 3.73 Å), 6 Mg (2 at 3.79 and 4 at 3.86 Å) and 4 Ba (2 at 4.38 and 2 at 4.53 Å)", "Ba2": "6 Mg (4 at 3.64 and 2 at 3.69 Å), 6 In (2 at 3.70 and 4 at 3.94 Å) and 4 Ba (2 at 4.38 and 2 at 4.53 Å)", "Mg": "3 In (2 at 3.05 and 1 at 3.09 Å), 1 Mg at 3.43 Å and 6 Ba at 3.64 to 3.86 Å", "In": "3 Mg (2 at 3.05 and 1 at 3.09 Å), 1 In at 3.23 Å and 6 Ba at 3.62 to 3.94 Å"}, "lowest_mixture_of_other_formulas": [{"formula": "Ba2MgIn3", "space_group": "Cm", "share_of_atoms": 0.531, "formation_energy_eV_per_atom": -0.542, "structure_is_from": "Alexandria"}, {"formula": "Ba2MgIn", "space_group": "Cmcm", "share_of_atoms": 0.271, "formation_energy_eV_per_atom": -0.375, "structure_is_from": "Alexandria"}, {"formula": "Ba2Mg17", "space_group": "R-3m", "share_of_atoms": 0.198, "formation_energy_eV_per_atom": -0.068, "structure_is_from": "the Materials Project"}], "energy_above_that_mixture_meV_per_atom": -3}, "structure": {"cell": {"a": 5.296, "b": 8.628, "c": 8.883}, "sites": [["Ba", "2a", 0, 0, 0], ["Ba", "2b", 0, 0.5, 0.0856], ["Mg", "4d", 0, 0.199, 0.3808], ["In", "4d", 0, 0.3131, 0.711]], "relaxed_in": "r²SCAN", "before_relaxation": {"source": "a calculated one from the Open Quantum Materials Database", "space_group": "Imm2", "cell": {"a": 5.307, "b": 8.562, "c": 8.879}, "sites": [["Ba", "2a", 0, 0, 0], ["Ba", "2b", 0, 0.5, 0.0838], ["Mg", "4d", 0, 0.2028, 0.3795], ["In", "4d", 0, 0.3128, 0.7095]]}}, "notes_on_the_results": {"notes": ["The crystal lies 33 meV per atom above another structure of this formula, one from Alexandria in space group P4/nmm. That structure has a formation energy of −0.439 eV per atom and 34.5 Å³ per atom, and is listed with 6 atoms in its primitive cell. On its own mesh of k-points, that structure's gap is zero in r²SCAN.", "The magnetic order is undecided, since no order with opposed spins was tried. DFT often gives a metal weak moments that the real one lacks, so this one's may not be real."]}, "run_times": {"relaxation_and_ground_state": ["The learned potential PET-MAD, first guess at the structure, which DFT may not use (6 atoms): 13 s on 4 vCPUs (Intel Xeon).", "r²SCAN single point, 5 runs (6 atoms): from 13 s (160 k-points, light settings) to 18 s (500 k-points) on 4 vCPUs, summing to 76 s.", "r²SCAN single point (6 atoms, 500 k-points, spin-polarised): 35 s on 16 vCPUs (Intel Xeon).", "r²SCAN relaxation (6 atoms, 180 k-points, spin-polarised, 5 steps): 16 s on 16 vCPUs (Intel Xeon).", "r²SCAN relaxation (6 atoms, 180 k-points, 4 steps): 17 s on 4 vCPUs (Intel Xeon).", "r²SCAN single point with band energies (6 atoms, 500 k-points, bands at 228 k-points, spin-polarised): 44 s on 16 vCPUs (Intel Xeon).", "Together these used 32 vCPU-minutes."]}}